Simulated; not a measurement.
{"formula": "GaSnS2", "space_group": "I4/mcm", "property": "optical response and colour of a metal", "method": {"name": "r²SCAN", "program": "dft", "known_error": "In our tests on 21 metals, its reflectance near 633 nm missed the measured one by 4 percentage points in the median, but by 19 to 28 in copper, TiN and AuAl₂, and in an earlier test by 38 in VN."}, "notes": ["The spectrum is that of independent particles, without local fields or spin–orbit coupling. The free electrons' damping isn't calculated, but taken as 0.1 eV. The transitions between bands are smeared by 0.1 eV, and their lifetimes, which would smooth peaks and dips, are left out.", "The lowest plasmon is taken as the first energy at which ε₁ rises through zero with an ε₂ under 2, or under 5 if that zero is sharp. The strongest peak of energy loss can lie far higher."], "structure": {"cell": {"a": 7.84, "c": 6.265}, "sites": [["Ga", "4b", 0, 0.5, 0.25], ["Sn", "4c", 0, 0, 0], ["S", "8h", 0.1539, 0.6539, 0]], "relaxed_in": "r²SCAN", "starting_structure": "a calculated one from the Alexandria database"}, "values": {"unscreened_plasma_energy_of_free_electrons_eV": 3.62, "least_unscreened_plasma_energy_over_polarisations_eV": 2.24, "polarisation_of_plasmon_and_onset": "along c", "lowest_plasmon_eV": 2.55, "interband_onset_eV": null, "width_of_clear_window_above_plasmon_eV": 0.0, "reflectance_percent": {"450 nm": 23, "550 nm": 31, "633 nm": 34, "650 nm": 34}, "permittivity_at_633_nm": {"ε1": 3.8, "ε2": 1.9}, "dip_in_reflectance": {"wavelength_nm": 450, "reflectance_percent": 23}, "interband_ε2": {"0.5 eV": 17, "0.75 eV": 5.8, "1 eV": 3.7, "1.25 eV": 3.2, "1.5 eV": 3.7, "2 eV": 1.8, "3 eV": 3.9, "5 eV": 11}, "colour_CIELAB": {"L*": 62, "a*": 0, "b*": 10, "C*": 10}, "sunlight_absorbed_by_an_opaque_piece_percent": 63, "daylight_through_a_10_nm_film_percent": 67, "width_of_hyperbolic_range_eV": 1.06, "absorption_of_a_small_sphere_in_water_um2_per_um3": {"400 to 700 nm": 16, "700 to 1350 nm": 6.6}, "mean_interband_ε2_from_800_to_2500_nm": 5.3}, "ground_state": {"method": "r²SCAN", "program": "dft", "energy_above_hull_meV_per_atom": 116, "magnetic_order": "none"}, "notes_on_the_results": {"notes": ["A reflectance is a flat surface's at normal incidence, and the colour is that of its mirror reflection in daylight. They and ε are means over polarisations. The film is free-standing, and the sunlight is AM1.5G. The sphere is far smaller than the wavelength, and a value for a range is a mean over photon energy. The dip is the lowest clear local minimum from 390 to 750 nm, and its place is only rough.", "The crystal is so anisotropic that the film is calculated from the whole tensor of ε, and not from its mean. The film's value is the daylight that passes through flat grains which are much wider than the wavelength, averaged over all their orientations, for unpolarised light that falls face on. A single crystal 10 nm thick would pass 57 to 72%, depending on its orientation. A film whose grains are far smaller than its thickness would pass 68%, by Bruggeman's effective medium. We haven't tested either model of the grains against a measured film, and grains of a size between them can give a value outside both.", "The free electrons' plasma energy is 3.62 eV (2.2 across c and 5.4 along c). The plasmon is given for light polarised along c, where the crystal conducts best. With the transitions between bands, the lowest plasmon lies at 2.55 eV, where that polarisation's ε₁ rises through zero and ε₂, with the free electrons' part, is 1.9. By axis, the lowest plasmons are: none under 8 eV (a zero at 0.73 eV is too damped) across c and 2.55 eV along c.", "Up to 8 eV, the mean ε₂ of the transitions between bands has local peaks of 19 at 0.4 eV and 11 at 4.9 eV. For light polarised along c, the ε₂ of the transitions between bands is already over 1 at 0.3 eV, the lowest energy that is looked at, so no onset is given. It is over 1 at the plasmon, so no clear window, in which it would stay under 1, opens there.", "At 633 nm, by axis, ε is 7.5 + 1.4i across c and −3.4 + 3.1i along c. Depending on the polarisation, it reflects 22% across c and 57% along c, a contrast of 35 points.", "Between 0.5 and 5 eV, a small sphere of it in water absorbs with its most prominent peak at 1.98 eV, where its cross-section for each volume is 24 μm² per μm³ and ε is −3.2 + 3.1i for the polarisation that absorbs most. By 5 eV that cross-section has risen further, to 34. The sphere's plasmon needs ε₁ near −3.5 and a small ε₂.", "From 0.93 eV to 1.99 eV the crystal is hyperbolic: ε₁ is negative for one polarisation and positive for another, and in both larger in size than ε₂. The loss matters least at 1.16 eV, where ε is 6.1 + 2.6i across c and −21 + 6.2i along c. Its lower end is set by the positive ε₁, and just beyond it ε is 3.1 + 3.2i across c. Its upper end is set by the negative ε₁, and just beyond it ε is −3.1 + 3.1i along c."]}, "run_times": {"this_property": ["r²SCAN single point with independent-particle optics (8 atoms, 7×7×7 k-mesh, 94 bands, k·p interpolation between the k-points): 46 s on 4 vCPUs (AMD EPYC)."]}}